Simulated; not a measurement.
{"formula": "Y2CoPt3Ga4", "space_group": "P-4m2", "property": "magnetic moments under pressure", "method": {"name": "r²SCAN, from cells of slightly less and more volume with the shape and atoms relaxed, at 0 K", "program": "dft", "known_error": "In our tests of r²SCAN on three strongly magnetic metals, the net moment's fall with pressure was within 12% of the measured one in two of them, but three times too small in YFe₂, and in 29 crystals whose d ln m/d ln V was 1 or more, another meta-GGA found no magnetic order in half, and typically differed by a factor of two in the rest."}, "notes": ["The values leave out spin–orbit coupling.", "The remaining notes are on the crystal's structure and ground state.", "r²SCAN puts the magnetic metals Cr, Fe and Co too low in energy beside many of their compounds, so one that has been made can seem unstable, most of all where that element is among its competing phases.", "r²SCAN can give a metal moments that are too large, or that the real one lacks, and can choose the wrong order."], "values": {"log_moment_slope_with_log_volume": 3.67, "hydrostatic_bulk_modulus_GPa": 125}, "structure": {"cell": {"a": 4.112, "c": 10.59}, "sites": [["Y", "2g", 0, 0.5, 0.2404], ["Co", "1a", 0, 0, 0], ["Pt", "1b", 0.5, 0.5, 0], ["Pt", "2g", 0, 0.5, 0.6403], ["Ga", "1c", 0.5, 0.5, 0.5], ["Ga", "1d", 0, 0, 0.5], ["Ga", "2g", 0, 0.5, 0.8736]], "relaxed_in": "r²SCAN", "starting_structure": "a calculated one from the Alexandria database"}, "ground_state": {"method": "r²SCAN", "program": "dft", "energy_above_hull_meV_per_atom": 46, "magnetic_order": "antiferromagnetic"}, "notes_on_the_results": {"notes": ["With 2% less and more volume (steps of 0.02 in ln V), and the shape and atoms relaxed, in the same magnetic order, the pressure changes by +2.62 and −2.36 GPa, which is a bulk modulus of 125 GPa. Each 1% of volume changes a by 0.44% and c by 0.12%.", "The integral of the spin density's size, which is 0.18 μB per atom, changes by −7.54% when squeezed and by +7.15% when stretched, so d ln m/d ln V is 3.67."]}, "run_times": {"this_property": ["r²SCAN relaxation in a fixed cell, 8 runs (20 atoms, 270 k-points, spin-polarised): from 3.2 min to 5.5 min (both of those: 4 steps) on 16 vCPUs (Intel Xeon), summing to 36 min."]}}